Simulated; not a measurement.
{"formula": "K2Mg(CO3)2", "space_group": "R-3m", "property": "relaxed structure and ground state", "method": {"name": "optB88-vdW", "program": "VASP 6.6.1", "in_general": "The crystal is relaxed with density functional theory in VASP, a plane-wave PAW code, using optB88-vdW, a nonlocal van der Waals functional, with spin. DFT starts from a learned potential's guess (PET-MAD or PET-OMat) where that lies near the starting structure, and from the starting structure too where the guess goes far. A few collinear magnetic orders are tried wherever a moment survives, and the relaxation keeps the starting symmetry unless such an order lowers it. All this is at 0 K, for perfectly ordered crystals, without zero-point energy, spin–orbit coupling or a Hubbard U. VASP gives the energies, forces and stresses, and our own optimiser moves the atoms and the cell, with the stress corrected for the finite cutoff."}, "structure": {"cell": {"a": 5.178, "c": 17.085}, "sites": [["K", "6c", 0, 0, 0.2104], ["Mg", "3a", 0, 0, 0], ["C", "6c", 0, 0, 0.4046], ["O", "18h", 0.1447, 0.8553, 0.594]], "relaxed_in": "optB88-vdW", "starting_structure": "a calculated one from the Materials Project", "before_relaxation": {"space_group": "R-3m", "cell": {"a": 5.16, "c": 17.102}, "sites": [["K", "6c", 0, 0, 0.2105], ["Mg", "3a", 0, 0, 0], ["C", "6c", 0, 0, 0.4041], ["O", "18h", 0.1446, 0.8554, 0.5947]]}}, "values": {"volume_Å3_per_atom": 12.02, "density_g_per_cm3": 2.79, "formation_energy_eV_per_atom": -2.1, "band_gap_eV": 4.11, "least_direct_gap_eV": 4.11, "magnetic_order": "none"}, "notes_on_the_results": {"notes": ["Relaxed K₂Mg(CO₃)₂: space group R-3m, 11 atoms in the primitive cell, 12.02 Å³ per atom, 2.79 g/cm³", "Neighbours: K has 9 O (6 at 2.73 and 3 at 2.90 Å) and 4 C (3 at 3.12 and 1 at 3.32 Å) [3 more O at 3.58 Å]. Mg has 6 O at 2.10 Å [MgO₆ octahedron]. C has 3 O at 1.30 Å and 4 K (3 at 3.12 and 1 at 3.32 Å). O has 1 C at 1.30 Å, 1 Mg at 2.10 Å and 3 K (2 at 2.73 and 1 at 2.90 Å). The shortest K–K distance is 3.34 Å and K–Mg 3.60 Å.", "Formation energy: −2.100 eV per atom, from bcc K (space group Im-3m), hcp Mg (space group P6_3/mmc), graphite (space group P6_3/mmc) and O₂ molecules.", "Magnetism: no moments survive from a start with parallel spins.", "Band gap (optB88-vdW): 4.11 eV, direct, at Γ."]}, "run_times": {"this_calculation": ["VASP, optB88-vdW single point, 2 runs (11 atoms): 40 s (50 k-points, spin-polarised, light settings) and 53 s (196 k-points) on 16 vCPUs (AMD EPYC).", "The learned potential PET-OMat, finite-difference Hessian to precondition DFT's relaxation (11 atoms): 15 s on 4 vCPUs (AMD EPYC).", "VASP, optB88-vdW relaxation (11 atoms, 50 k-points, 3 steps): 81 s on 16 vCPUs (AMD EPYC).", "VASP, optB88-vdW single point with band energies (11 atoms, 108 k-points, bands at 68 k-points): 80 s on 16 vCPUs (AMD EPYC).", "Together these used 69 vCPU-minutes."]}}